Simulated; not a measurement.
{"step": "acac* → CH3C(CH)O* + CH3CO*", "abbreviations": {"acac": "acetylacetonate, C5H7O2"}, "face": "CoSi₂(111)", "about": "Part of a network of reactions for the thermal atomic layer deposition of CoSi2 on itself. The slab was cut from the crystal at rev-vdW-DF2's lattice (a = 5.349 Å), and is 10.7 Å thick, with its lowest 50% of atoms held and Si outermost. In rev-vdW-DF2 it had the lowest surface energy of 18 endings of 9 low-index faces that aren't polar, each in its smallest cell, at chemical potentials midway between those of the film's equilibria with its two neighbouring solids. In rev-vdW-DF2's tests of this slab with Cl, CO and an adatom, a finer k-mesh than the energies' moved an energy of adsorption by up to 0.02 eV (1.6%), a wider cell (where the site was the same) by 0.01 eV (1.2%), and more held layers by 0.09 eV (7.5%), where the percentages are of those energies' mean size.", "method": "Plane-wave PAW DFT in our DFT code. rev-vdW-DF2 made the structures and vibrations, from starts that learned potentials proposed, and r²SCAN+rVV10, optB88-vdW and RPBE are single points on those structures. optB88-vdW is close kin to rev-vdW-DF2, so their agreement shows little, and RPBE has no dispersion, so it binds large fragments too weakly. A star marks what is adsorbed. Each fragment is alone in its cell on a clean face, where a film that grows is crowded and rough. Energies are electronic, with no zero-point energy unless they say so. The slab is Co36Si72, with its lowest 54 atoms held, in a cell of 1.12 nm² by 27.5 Å, with a dipole correction. Its k-mesh is 2×2 shifted for structures and 3×3 shifted for energies, which are extrapolated from a Gaussian smearing of 0.2 eV. Each energy had a search for lower electronic states. rev-vdW-DF2's also tested for a magnet, and the other methods have spin only where it found one. Wavenumbers are with the slab held still, so by the reduced mass the stretch of a bond to one of its atoms is too low, by up to about half where that atom is much the lighter. Reactants and products are each at their lowest found, and apart, from runs that aren't among those timed here. Atoms count as bonded within 1.22 times the sum of their covalent radii plus 0.1 Å, and hollows of different stacking aren't told apart.", "search": "The learned potential PET-MAD began 18 scans and 40 guesses with the bonds half made, and refined the lowest, which it also tried at 24 other places. Another learned potential climbed from 32 copies of the lowest tops. DFT tried 2 of the lowest paths, and a lower one may exist. Moves between sites and conformers are taken to be faster than the step. One calculator jumped between all these structures, which is the likely cause of any warning on its trajectory's energy.", "known_errors": ["Against 15 barriers of small molecules on Ru, Rh, Ir and NiAl, derived from measurements (three are those of functionals that match molecular beams, one of them RPBE), the mean absolute error was 0.41 eV (46% of the mean size) in rev-vdW-DF2, 0.50 (55%) in r²SCAN+rVV10, 0.35 (39%) in optB88-vdW and 0.16 (18%) in RPBE. On average rev-vdW-DF2 put the 7 from the gas 0.56 eV (77%) too low, the 5 splittings on the surface 0.29 eV (31%) too low and the 3 recombinations 0.28 eV (22%) too high. In rev-vdW-DF2, 29 differences between them of over 0.2 eV (0.87 on average) were 58% off, and 86% had the right sign. So rev-vdW-DF2 missed our pass mark (0.2 eV and 25%, with differences under 50% off and 85% right in sign). RPBE met it. Trends between faces are barely tested. No measured case had a halogen, a precursor or a large ligand, or was on Mo or a silicide.", "A random 162 steps were searched again on PET-MAD alone, about three times as hard and from another seed. In rev-vdW-DF2 its top was over 0.1 eV lower (about 14% of a typical barrier) in 24, and that much higher in 11. Only 10 of the lower ones were converged saddles that lead to the products, and those were at most 0.5 eV lower.", "As a test of the program alone, VASP made r²SCAN+rVV10 single points on the same structures for 1099 steps of smaller fragments without spin. Its barriers differed from our DFT code's by a mean 0.004 eV (0.6% of their mean size), and by at most 0.03."], "outcome": "The top is a saddle that was converged on DFT's forces, with a negative curvature along its mode. DFT relaxations from its two sides gave the structures before and after it. Those could stop at 0.05 eV/Å, so either may be a shelf and no true minimum.", "top_above_the_reactants_eV": {"rev-vdW-DF2": 0.63, "r²SCAN+rVV10": 0.6, "optB88-vdW": 0.71, "RPBE": 0.85, "range": "0.25 eV, 36% of their mean size (0.11 eV without RPBE)"}, "reaction_energy_eV": {"rev-vdW-DF2": -0.5, "r²SCAN+rVV10": -0.67, "optB88-vdW": -0.34, "RPBE": -0.43, "range": "0.33 eV, 68% of their mean size (0.33 eV without RPBE)", "signs": "agree"}, "rates": {"about": "By transition-state theory, at kT/h over the highest in free energy of the top and the two sides, with no tunnelling, diffusion or count of equivalent paths. Where two fragments meet, a constant is per site, and is to be multiplied by both coverages. The adsorbate's atoms vibrate harmonically on a rigid slab, with imaginary modes and those under 50 cm⁻¹ raised to that, which understates the entropy of what is loosely bound.", "°C": [200, 300, 400], "forward": {"rev-vdW-DF2_zero_point_change_to_the_top_eV": -0.04, "rev-vdW-DF2_prefactor_over_the_top_at_300_°C_per_s": "2.4e+11", "log10_rate_constant_per_s": {"rev-vdW-DF2": [5.1, 6.2, 7.0], "r²SCAN+rVV10": [5.4, 6.5, 7.2], "optB88-vdW": [4.3, 5.5, 6.4], "RPBE": [2.8, 4.3, 5.3], "range": [2.6, 2.2, 1.9], "range_without_RPBE": [1.1, 1.0, 0.8]}}, "backward": {"rev-vdW-DF2_zero_point_change_to_the_top_eV": 0.0, "rev-vdW-DF2_prefactor_over_the_top_at_300_°C_per_s": "2.1e+12", "log10_rate_constant_per_s": {"rev-vdW-DF2": [0.3, 2.4, 3.8], "r²SCAN+rVV10": [-1.3, 1.1, 2.8], "optB88-vdW": [1.1, 3.0, 4.4], "RPBE": [-1.3, 1.1, 2.7], "range": [2.4, 1.9, 1.7], "range_without_RPBE": [2.4, 1.9, 1.6]}}}, "in_rev-vdW-DF2": {"apart": {"acac*": "O to 1 Si (×2)", "CH3CO*": "C to 1 Co and 1 Si; O to 1 Si", "CH3C(CH)O*": "C to 1 Co and 1 Si; O to 1 Si"}, "along_the_path": {"before": {"eV_against_the_top_on_the_structures_mesh": -0.35, "parting_C5–C7_Å": 1.52, "bonded": "C to 1 Co and 1 Si; O to 1 Si (×2); C to 1 Si"}, "top": {"eV_against_the_top_on_the_structures_mesh": 0.0, "parting_C5–C7_Å": 2.01, "bonded": "C to 1 Co and 1 Si; O to 1 Si (×2); C to 1 Si"}, "after": {"eV_against_the_top_on_the_structures_mesh": -1.16, "parting_C5–C7_Å": 3.48, "bonded": "C to 1 Co and 1 Si (×2); O to 1 Si (×2)"}}, "at_the_top": {"bonds_to_the_slab_Å": {"C5–Co(s)": [2.0], "C5–Si(s)": [2.4], "O6–Si(s)": [1.74], "C7–Si(s)": [1.91], "O14–Si(s)": [1.75]}, "own_bonds_Å": {"C1–C5": 1.51, "C5–O6": 1.38, "C7–C9": 1.41, "C9–C10": 1.5, "C9–O14": 1.32}, "bader_charge_e": -2.01, "bader_charges_e": {"C1": 0.03, "C5": 0.36, "O6": -1.29, "C7": -0.66, "C9": 0.67, "C10": 0.03, "O14": -1.33}, "work_function_eV": {"clean": 5.15, "with_it": 4.26}, "d_band_centre_of_the_bonded_atoms_when_clean_eV": -1.26, "largest_move_of_a_slab_atom_Å": 0.24, "wavenumbers_cm-1": "339i 53 116 134 139 157 182 225 250 316 344 346 417 442 569 578 640 656 879 898 928 980 1001 1009 1067 1093 1128 1316 1338 1343 1354 1414 1416 1422 1438 2909 2931 2966 2996 3016 3034 3055", "structure_Å": "C1 0.00 0.00 2.55; H2 0.77 0.79 2.50; H3 -0.99 0.47 2.46; H4 0.10 -0.49 3.53; C5 0.27 -0.98 1.42; O6 1.46 -1.64 1.64; C7 -1.23 -2.24 1.84; H8 -1.79 -1.69 2.61; C9 -0.70 -3.43 2.36; C10 -0.68 -3.69 3.83; H11 -0.92 -4.75 4.03; H12 0.34 -3.52 4.21; H13 -1.38 -3.04 4.37; O14 -0.04 -4.36 1.69; Co(s) 0.12 -0.54 -0.53; Si(s) 2.09 -1.69 0.03; Si(s) -1.74 -1.78 0.06; Si(s) 0.13 -4.83 0.01"}}, "run_times": ["a search for a fragment's poses with the learned potential PET-MAD (122 atoms): 1,440 s on 16 vCPUs (AMD EPYC).", "a search for a step's saddles with the learned potential PET-MAD (122 atoms): 1,555 s on 16 vCPUs (AMD EPYC).", "rev-vdW-DF2 search for a saddle and its ends in our DFT code, with the learned potential PET-MAD choosing the steps (122 atoms): 1,063 s on 16 vCPUs (AMD EPYC).", "rev-vdW-DF2 relaxation of a slab in our DFT code (108 atoms): 32 s on 16 vCPUs (AMD EPYC).", "rev-vdW-DF2 single point on a slab in our DFT code, with a search for lower electronic states, 3 runs (108 to 122 atoms): 19 to 343 s each on 16 vCPUs (AMD EPYC).", "r²SCAN+rVV10 single point on a slab in our DFT code, with a search for lower electronic states, 2 runs (108 to 122 atoms): 115 to 310 s each on 16 vCPUs (AMD EPYC).", "optB88-vdW single point on a slab in our DFT code, with a search for lower electronic states, 2 runs (108 to 122 atoms): 45 to 106 s each on 16 vCPUs (AMD EPYC).", "RPBE single point on a slab in our DFT code, with a search for lower electronic states, 2 runs (108 to 122 atoms): 34 to 65 s each on 16 vCPUs (AMD EPYC).", "searches for saddles and their ends with a learned potential, and not DFT (122 atoms): 24 s on one shared H100.", "rev-vdW-DF2 force constants of an adsorbate by finite differences in our DFT code, 3 runs (122 atoms): 653 to 798 s each on 16 vCPUs (AMD EPYC)."]}